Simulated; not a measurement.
{"material": "β-AlIn₀.₅Ga₀.₅O₃/β-AlGaO₃ on β-Ga₂O₃(001)", "family": "junctions of β-Ga₂O₃'s alloys", "design": {"substrate": "beta-Ga2O3", "face": "001", "first": "beta-AlIn0.5Ga0.5O3", "second": "beta-AlGaO3"}, "junction": "β-AlIn₀.₅Ga₀.₅O₃/β-AlGaO₃ on β-Ga₂O₃(001)", "structure": "β-gallia", "substrate": "β-Ga₂O₃", "face": "(001)", "method": {"program": "dft", "version": "0.2.0 for most permittivities and relaxations of superlattices", "settings": "PAW at 520 eV. Each layer is relaxed in r²SCAN as a strained bulk crystal. Its band edges are those of a dielectric-dependent hybrid, which is PBE0 with its share of exact exchange set once to the inverse of the layer's electronic permittivity in r²SCAN. r²SCAN adds the shifts from a finer k-mesh and from spin–orbit coupling. The potentials at the atoms of an r²SCAN superlattice line up the two layers, whose middles are held while the interfaces relax, and the barriers are the mean of its two interfaces'."}, "check_against_measurements": {"summary": "The barrier for electrons was compared with 10 measured junctions of β-(Al,Ga)₂O₃ on β-Ga₂O₃ (Bhuiyan et al., 2020, 2021 and 2023; Wakabayashi et al., 2018), each a valence offset from photoemission plus measured gaps, with up to 52% Al, which was rounded to eighths. Its mean error was 0.07 eV in a value and 0.12 eV in a change between two junctions, but nine of the ten come from one laboratory and are uncertain by 0.15 to 0.2 eV, and four are on (100), which isn't offered here since its calculated value depends by up to 0.2 eV on where the alloy's cell is cut. The barrier for holes, on which the type of alignment rests, failed its check, and the face's effect, alloys with In or more Al, other substrates and the gaps are unchecked.", "properties": {"barrier for electrons": {"bar": "met", "least_change_taken_as_resolved": "0.2 eV"}}, "failed": {"barrier for holes": "an error in a change of 0.133 eV, against a bar of 0.06 and 0.125 for predicting no change"}}, "warnings": "An alloy is one small ordered cell, the interfaces are undoped, and the atoms don't vibrate. Whether a layer could be grown, or would relax its strain, separate or take another structure, is untested.", "definitions": "The barrier for electrons is the second layer's conduction edge less the first's, and that for holes is the first's valence edge less the second's. Of the four methods, the last is the result, and the only one that the check against measurements speaks of. The substrate only sets the lattice in the plane. Strain is positive under tension, against a lattice that in an alloy is interpolated linearly between calculated ones.", "barriers_from_the_first_layer_into_the_second_eV": {"r²SCAN": {"electrons": 0.646, "holes": 0.106}, "HSE06": {"electrons": 0.687, "holes": 0.128}, "dielectric-dependent hybrid": {"electrons": 0.73, "holes": 0.173}, "that hybrid with spin–orbit coupling": {"electrons": 0.73, "holes": 0.172}}, "calculated_alignment": "straddling (type I)", "layers": [{"material": "β-AlIn₀.₅Ga₀.₅O₃", "is_an_ordered_model_of_an_alloy": true, "strains_along_the_cell_vectors_in_the_plane_percent": [-1.14, -0.95], "principal_strains_in_the_plane_percent": [-1.14, -0.95], "strain_along_the_growth_percent": 1.13, "mean_bonds_A": {"In–O": 2.129, "Al–O": 1.969, "Al–O in tetrahedra": 1.788, "Ga–O in tetrahedra": 1.828}, "electronic_permittivity_r2scan": 3.44, "share_of_exact_exchange": 0.291, "orbitals_of_the_edges_r2scan": {"valence": {"O 2s": 0.005, "O 2p": 0.97, "Al 3p": 0.017}, "conduction": {"O 2s": 0.266, "O 2p": 0.131, "In 5s": 0.24, "In 5p": 0.022, "Al 3s": 0.103, "Al 3p": 0.01, "Ga 4s": 0.226}}, "gap_eV": {"r²SCAN": 2.951, "HSE06": 4.009, "dielectric-dependent hybrid": 5.141, "that hybrid with spin–orbit coupling": 5.142}, "structure_before_relaxing_A": {"symbols": ["O", "O", "O", "O", "O", "O", "O", "O", "O", "O", "O", "O", "In", "Al", "In", "Al", "Al", "Ga", "Al", "Ga"], "cell": [[12.254, 0.0, 0.0], [0.0, 3.039, 0.0], [-1.312956, 0.0, 5.706573]], "positions": [[1.877485, 0.0, 0.627723], [8.004485, 1.5195, 0.627723], [5.740554, 0.0, 1.466589], [11.867554, 1.5195, 1.466589], [9.560296, 0.0, 2.493773], [3.433296, 1.5195, 2.493773], [1.380748, 0.0, 3.212801], [7.507748, 1.5195, 3.212801], [5.20049, 0.0, 4.239984], [-0.92651, 1.5195, 4.239984], [9.063559, 0.0, 5.07885], [2.936559, 1.5195, 5.07885], [7.675372, 0.0, 1.791864], [1.548372, 1.5195, 1.791864], [3.265672, 0.0, 3.914709], [9.392672, 1.5195, 3.914709], [10.881984, 0.0, 1.169848], [4.754984, 1.5195, 1.169848], [0.05906, 0.0, 4.536726], [6.18606, 1.5195, 4.536726]]}, "structure_after_relaxing_A": {"symbols": ["O", "O", "O", "O", "O", "O", "O", "O", "O", "O", "O", "O", "In", "Al", "In", "Al", "Al", "Ga", "Al", "Ga"], "cell": [[12.254, 0.0, 0.0], [0.0, 3.039, 0.0], [-1.274202, 0.0, 5.734666]], "positions": [[1.663922, -0.0, 0.563453], [8.173168, 1.5195, 0.578152], [5.643856, -0.0, 1.464739], [11.813107, 1.5195, 1.430918], [9.800312, 0.0, 2.618166], [3.24516, 1.5195, 2.285575], [1.179486, -0.0, 3.1165], [7.734638, 1.5195, 3.449091], [5.335942, 0.0, 4.269928], [-0.833309, 1.5195, 4.303749], [9.315875, 0.0, 5.171214], [2.806629, 1.5195, 5.156514], [7.74507, 0.0, 1.920277], [1.377198, 1.5195, 1.688292], [3.234727, -0.0, 3.814389], [9.602599, 1.5195, 4.046374], [10.94249, 0.0, 1.196602], [4.66826, 1.5195, 1.116928], [0.037307, -0.0, 4.538065], [6.311538, 1.5195, 4.617738]]}}, {"material": "β-AlGaO₃", "is_an_ordered_model_of_an_alloy": true, "strains_along_the_cell_vectors_in_the_plane_percent": [1.85, 2.19], "principal_strains_in_the_plane_percent": [1.85, 2.19], "strain_along_the_growth_percent": -1.2, "mean_bonds_A": {"Al–O": 1.953, "Ga–O in tetrahedra": 1.854}, "electronic_permittivity_r2scan": 3.37, "share_of_exact_exchange": 0.297, "orbitals_of_the_edges_r2scan": {"valence": {"O 2p": 0.987, "Ga 3d": 0.01}, "conduction": {"O 2s": 0.306, "O 2p": 0.055, "Al 3s": 0.208, "Ga 4s": 0.427}}, "gap_eV": {"r²SCAN": 3.703, "HSE06": 4.825, "dielectric-dependent hybrid": 6.044, "that hybrid with spin–orbit coupling": 6.044}, "structure_before_relaxing_A": {"symbols": ["O", "O", "O", "O", "O", "O", "O", "O", "O", "O", "O", "O", "Al", "Al", "Al", "Al", "Ga", "Ga", "Ga", "Ga"], "cell": [[12.254, 0.0, 0.0], [0.0, 3.039, 0.0], [-1.359069, 0.0, 5.479847]], "positions": [[1.872412, 0.0, 0.602783], [7.999412, 1.5195, 0.602783], [5.728703, 0.0, 1.408321], [11.855703, 1.5195, 1.408321], [9.540145, 0.0, 2.394693], [3.413145, 1.5195, 2.394693], [1.354786, 0.0, 3.085154], [7.481786, 1.5195, 3.085154], [5.166228, 0.0, 4.071526], [-0.960772, 1.5195, 4.071526], [9.022519, 0.0, 4.877064], [2.895519, 1.5195, 4.877064], [7.660892, 0.0, 1.720672], [1.533892, 1.5195, 1.720672], [3.234039, 0.0, 3.759175], [9.361039, 1.5195, 3.759175], [10.872531, 0.0, 1.123369], [4.745531, 1.5195, 1.123369], [0.0224, 0.0, 4.356478], [6.1494, 1.5195, 4.356478]]}, "structure_after_relaxing_A": {"symbols": ["O", "O", "O", "O", "O", "O", "O", "O", "O", "O", "O", "O", "Al", "Al", "Al", "Al", "Ga", "Ga", "Ga", "Ga"], "cell": [[12.254, 0.0, 0.0], [0.0, 3.039, 0.0], [-1.439284, 0.0, 5.479322]], "positions": [[1.796307, -0.0, 0.633096], [7.923307, 1.5195, 0.633096], [5.776248, -0.0, 1.439448], [11.903248, 1.5195, 1.439448], [9.463234, 0.0, 2.381078], [3.336234, 1.5195, 2.381078], [1.351483, -0.0, 3.098244], [7.478483, 1.5195, 3.098244], [5.038468, -0.0, 4.039874], [-1.088532, 1.5195, 4.039874], [9.01841, 0.0, 4.846226], [2.89141, 1.5195, 4.846226], [7.634538, -0.0, 1.730602], [1.507538, 1.5195, 1.730602], [3.180178, 0.0, 3.74872], [9.307178, 1.5195, 3.74872], [10.885902, -0.0, 1.147825], [4.758902, 1.5195, 1.147825], [-0.071186, 0.0, 4.331497], [6.055814, 1.5195, 4.331497]]}}], "superlattice": {"thicknesses_A": {"β-AlGaO₃": 13.7, "β-AlIn₀.₅Ga₀.₅O₃": 14.3}, "atoms_held": [1, 4, 7, 10, 13, 16, 19, 21, 23, 25, 26, 28, 31, 34, 37, 39, 41, 44, 46, 48, 51, 53, 54, 56, 58, 60, 63, 66, 69, 72, 75, 78, 80, 82, 85, 88, 91, 93, 95, 98], "structure_before_relaxing_A": {"symbols": ["O", "O", "O", "O", "O", "O", "O", "O", "O", "O", "O", "O", "O", "O", "O", "O", "O", "O", "O", "O", "O", "O", "O", "O", "O", "O", "O", "O", "O", "O", "Al", "Al", "Al", "Al", "Al", "Al", "Al", "Al", "Al", "Al", "Ga", "Ga", "Ga", "Ga", "Ga", "Ga", "Ga", "Ga", "Ga", "Ga", "O", "O", "O", "O", "O", "O", "O", "O", "O", "O", "O", "O", "O", "O", "O", "O", "O", "O", "O", "O", "O", "O", "O", "O", "O", "O", "O", "O", "O", "O", "In", "In", "Al", "Al", "In", "In", "In", "Al", "Al", "Al", "Al", "Al", "Ga", "Ga", "Al", "Al", "Al", "Ga", "Ga", "Ga"], "cell": [[12.254, 0.0, 0.0], [0.0, 3.039, 0.0], [5.470285, 0.0, 28.03497]], "positions": [[1.796307, 0.0, 0.633096], [12.611023, 0.0, 6.112418], [11.171739, 0.0, 11.59174], [7.923307, 1.5195, 0.633096], [6.484023, 1.5195, 6.112418], [5.044739, 1.5195, 11.59174], [5.776248, 0.0, 1.439448], [4.336964, 0.0, 6.91877], [2.89768, 0.0, 12.398092], [11.903248, 1.5195, 1.439448], [10.463964, 1.5195, 6.91877], [9.02468, 1.5195, 12.398092], [9.463234, 0.0, 2.381078], [8.02395, 0.0, 7.8604], [6.584666, 0.0, 13.339722], [3.336234, 1.5195, 2.381078], [1.89695, 1.5195, 7.8604], [12.711666, 1.5195, 13.339722], [1.351483, 0.0, 3.098244], [12.166199, 0.0, 8.577566], [7.478483, 1.5195, 3.098244], [6.039199, 1.5195, 8.577566], [5.038468, 0.0, 4.039874], [3.599184, 0.0, 9.519196], [11.165468, 1.5195, 4.039874], [9.726184, 1.5195, 9.519196], [9.01841, 0.0, 4.846226], [7.579126, 0.0, 10.325548], [2.89141, 1.5195, 4.846226], [13.706126, 1.5195, 10.325548], [7.634538, 0.0, 1.730602], [6.195254, 0.0, 7.209924], [4.75597, 0.0, 12.689246], [1.507538, 1.5195, 1.730602], [12.322254, 1.5195, 7.209924], [10.88297, 1.5195, 12.689246], [3.180178, 0.0, 3.74872], [13.994894, 0.0, 9.228042], [9.307178, 1.5195, 3.74872], [7.867894, 1.5195, 9.228042], [10.885902, 0.0, 1.147825], [9.446618, 0.0, 6.627147], [8.007334, 0.0, 12.106469], [4.758902, 1.5195, 1.147825], [3.319618, 1.5195, 6.627147], [14.134334, 1.5195, 12.106469], [12.182814, 0.0, 4.331497], [10.74353, 0.0, 9.810819], [6.055814, 1.5195, 4.331497], [4.61653, 1.5195, 9.810819], [9.682611, 0.0, 17.129091], [8.408409, 0.0, 22.863757], [3.937857, 1.5195, 17.14379], [14.917655, 1.5195, 22.878456], [13.662545, 0.0, 18.030377], [12.388343, 0.0, 23.765043], [7.577796, 1.5195, 17.996556], [6.303594, 1.5195, 23.731222], [5.565001, 0.0, 19.183804], [16.544799, 0.0, 24.91847], [11.263849, 1.5195, 18.851213], [9.989647, 1.5195, 24.585879], [10.472377, 0.0, 13.947472], [9.198175, 0.0, 19.682138], [7.923973, 0.0, 25.416804], [4.773529, 1.5195, 14.280063], [15.753327, 1.5195, 20.014729], [14.479125, 1.5195, 25.749395], [14.628833, 0.0, 15.1009], [13.354631, 0.0, 20.835566], [12.080429, 0.0, 26.570232], [8.459582, 1.5195, 15.134721], [7.18538, 1.5195, 20.869387], [5.911178, 1.5195, 26.604053], [6.354766, 0.0, 16.002186], [5.080564, 0.0, 21.736852], [16.060362, 0.0, 27.471518], [12.09952, 1.5195, 15.987486], [10.825318, 1.5195, 21.722152], [9.551116, 1.5195, 27.456818], [15.763759, 0.0, 18.485915], [14.489557, 0.0, 24.220581], [9.395887, 1.5195, 18.25393], [8.121685, 1.5195, 23.988596], [12.527618, 0.0, 14.645361], [11.253416, 0.0, 20.380027], [9.979214, 0.0, 26.114693], [6.64149, 1.5195, 14.877346], [5.367288, 1.5195, 20.612012], [16.347086, 1.5195, 26.346678], [6.707179, 0.0, 17.76224], [5.432977, 0.0, 23.496906], [12.686949, 1.5195, 17.682566], [11.412747, 1.5195, 23.417232], [9.330198, 0.0, 15.369037], [8.055996, 0.0, 21.103703], [6.781794, 0.0, 26.838369], [3.350429, 1.5195, 15.44871], [14.330227, 1.5195, 21.183376], [13.056025, 1.5195, 26.918042]]}, "structure_after_relaxing_A": {"symbols": ["O", "O", "O", "O", "O", "O", "O", "O", "O", "O", "O", "O", "O", "O", "O", "O", "O", "O", "O", "O", "O", "O", "O", "O", "O", "O", "O", "O", "O", "O", "Al", "Al", "Al", "Al", "Al", "Al", "Al", "Al", "Al", "Al", "Ga", "Ga", "Ga", "Ga", "Ga", "Ga", "Ga", "Ga", "Ga", "Ga", "O", "O", "O", "O", "O", "O", "O", "O", "O", "O", "O", "O", "O", "O", "O", "O", "O", "O", "O", "O", "O", "O", "O", "O", "O", "O", "O", "O", "O", "O", "In", "In", "Al", "Al", "In", "In", "In", "Al", "Al", "Al", "Al", "Al", "Ga", "Ga", "Al", "Al", "Al", "Ga", "Ga", "Ga"], "cell": [[12.254, 0.0, 0.0], [0.0, 3.039, 0.0], [5.470285, 0.0, 28.03497]], "positions": [[1.732509, 0.0, 0.531209], [12.611023, 0.0, 6.112418], [11.112098, 0.0, 11.590218], [7.972342, 1.5195, 0.687963], [6.484023, 1.5195, 6.112418], [5.082951, 1.5195, 11.626946], [5.81328, 0.0, 1.424893], [4.336964, 0.0, 6.91877], [2.958792, 0.0, 12.480751], [11.888726, 1.5195, 1.451319], [10.463964, 1.5195, 6.91877], [8.971891, 1.5195, 12.359117], [9.480731, 0.0, 2.395015], [8.02395, 0.0, 7.8604], [6.6629, 0.0, 13.427547], [3.317188, 1.5195, 2.374535], [1.89695, 1.5195, 7.8604], [12.717515, 1.5195, 13.190109], [1.342611, 0.0, 3.073794], [12.166199, 0.0, 8.577566], [7.48679, 1.5195, 3.115147], [6.039199, 1.5195, 8.577566], [5.035061, 0.0, 4.017419], [3.599184, 0.0, 9.519196], [11.167148, 1.5195, 4.057225], [9.726184, 1.5195, 9.519196], [9.01841, 0.0, 4.846226], [7.557326, 0.0, 10.317217], [2.89141, 1.5195, 4.846226], [13.736866, 1.5195, 10.326193], [7.661546, 0.0, 1.776207], [6.195254, 0.0, 7.209924], [4.854533, 0.0, 12.764718], [1.496682, 1.5195, 1.653672], [12.322254, 1.5195, 7.209924], [10.7887, 1.5195, 12.673186], [3.150455, 0.0, 3.740582], [13.994894, 0.0, 9.228042], [9.326495, 1.5195, 3.758664], [7.867894, 1.5195, 9.228042], [10.892178, 0.0, 1.133143], [9.446618, 0.0, 6.627147], [7.982481, 0.0, 12.10264], [4.774178, 1.5195, 1.207578], [3.319618, 1.5195, 6.627147], [14.227884, 1.5195, 12.07968], [12.182814, 0.0, 4.331497], [10.735352, 0.0, 9.807509], [6.055814, 1.5195, 4.331497], [4.632304, 1.5195, 9.833521], [9.663142, 0.0, 17.125877], [8.408409, 0.0, 22.863757], [4.004143, 1.5195, 17.149478], [14.917655, 1.5195, 22.878456], [13.662545, 0.0, 18.030377], [12.387015, 0.0, 23.730831], [7.577796, 1.5195, 17.996556], [6.308014, 1.5195, 23.746748], [5.565001, 0.0, 19.183804], [16.53652, 0.0, 24.896456], [11.263849, 1.5195, 18.851213], [10.000009, 1.5195, 24.609418], [10.553988, 0.0, 14.037203], [9.198175, 0.0, 19.682138], [7.942286, 0.0, 25.432606], [4.750702, 1.5195, 14.119142], [15.753327, 1.5195, 20.014729], [14.467039, 1.5195, 25.741265], [14.692443, 0.0, 15.212787], [13.354631, 0.0, 20.835566], [12.122795, 0.0, 26.524598], [8.418571, 1.5195, 15.092208], [7.18538, 1.5195, 20.869387], [5.897896, 1.5195, 26.606809], [6.30874, 0.0, 15.98349], [5.080564, 0.0, 21.736852], [16.006507, 0.0, 27.371647], [12.097257, 1.5195, 16.016085], [10.825318, 1.5195, 21.722152], [9.640037, 1.5195, 27.531427], [15.763759, 0.0, 18.485915], [14.455898, 0.0, 24.215637], [9.395887, 1.5195, 18.25393], [8.140264, 1.5195, 23.995855], [12.634123, 0.0, 14.718592], [11.253416, 0.0, 20.380027], [10.000682, 0.0, 26.166877], [6.567792, 1.5195, 14.848821], [5.367288, 1.5195, 20.612012], [16.340828, 1.5195, 26.265627], [6.692315, 0.0, 17.755988], [5.432977, 0.0, 23.496906], [12.695358, 1.5195, 17.699006], [11.412747, 1.5195, 23.417232], [9.316118, 0.0, 15.376329], [8.055996, 0.0, 21.103703], [6.784599, 0.0, 26.824447], [3.447896, 1.5195, 15.42827], [14.330227, 1.5195, 21.183376], [13.063331, 1.5195, 26.95712]]}}, "run_times": ["r²SCAN relaxation of a strained layer in the DFT code (20 atoms): 36 s on 16 vCPUs (AMD EPYC).", "r²SCAN bands and permittivity of a strained layer in the DFT code (20 atoms): 65 s on 16 vCPUs (AMD EPYC).", "r²SCAN, HSE06, dielectric-dependent hybrid and spin–orbit levels of a strained layer in the DFT code (20 atoms): 93 s on 16 vCPUs (Intel Xeon).", "r²SCAN relaxation of a strained layer in the DFT code (20 atoms): 17 s on 16 vCPUs (AMD EPYC).", "r²SCAN bands and permittivity of a strained layer in the DFT code (20 atoms): 202 s on 16 vCPUs (AMD EPYC).", "r²SCAN, HSE06, dielectric-dependent hybrid and spin–orbit levels of a strained layer in the DFT code (20 atoms): 48 s on 16 vCPUs (AMD EPYC).", "r²SCAN relaxation of the superlattice (100 atoms): 80 s on 16 vCPUs (AMD EPYC)."]}